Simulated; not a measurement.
{"formula": "MoSi2", "space_group": "I4/mmm", "property": "relaxed structure and ground state", "method": {"name": "r²SCAN", "program": "VASP 6.6.1", "in_general": "The crystal is relaxed with density functional theory in VASP, a plane-wave PAW code, using r²SCAN, a meta-GGA functional, with spin. DFT starts from a learned potential's guess (PET-MAD or PET-OMat) where that lies near the starting structure, and from the starting structure too where the guess goes far. A few collinear magnetic orders are tried wherever a moment survives, and the relaxation keeps the starting symmetry unless such an order lowers it. All this is at 0 K, for perfectly ordered crystals, without zero-point energy, spin–orbit coupling, a Hubbard U or long-range dispersion forces. VASP gives the energies, forces and stresses, and our own optimiser moves the atoms and the cell, with the stress corrected for the finite cutoff."}, "structure": {"cell": {"a": 3.202, "c": 7.817}, "sites": [["Mo", "2a", 0, 0, 0], ["Si", "4e", 0, 0, 0.3353]], "relaxed_in": "r²SCAN", "starting_structure": "a measured one from the Crystallography Open Database", "before_relaxation": {"space_group": "I4/mmm", "cell": {"a": 3.2, "c": 7.861}, "sites": [["Mo", "2a", 0, 0, 0], ["Si", "4e", 0, 0, 0.333]]}}, "values": {"volume_Å3_per_atom": 13.36, "density_g_per_cm3": 6.3, "formation_energy_eV_per_atom": -0.465, "cohesive_energy_eV_per_atom": 5.45, "band_gap_eV": 0.0, "magnetic_order": "none"}, "measured": ["Measured at an unlisted temperature: a = 3.200 Å and c = 7.861 Å (Zeitschrift für Physikalische Chemie (Leipzig) 128, 39, 1927; COD 1010282). Cells that old were often given in kX units, and so may be 0.2% too short. The relaxed volume is 0.4% smaller. In the measured cell, the relaxed fractional coordinates put every atom within 0.02 Å of its measured place."], "notes_on_the_results": {"notes": ["Relaxed MoSi₂: space group I4/mmm, 3 atoms in the primitive cell, 13.36 Å³ per atom, 6.30 g/cm³", "Neighbours: Mo has 10 Si (8 at 2.60 and 2 at 2.62 Å) and 4 Mo at 3.20 Å. Si has 5 Si (1 at 2.57 and 4 at 2.63 Å) and 5 Mo (4 at 2.60 and 1 at 2.62 Å).", "Formation energy: −0.465 eV per atom, from bcc Mo (space group Im-3m) and Si (space group Fd-3m).", "Cohesive energy: 5.45 eV per atom, from free atoms. The elements' own are Mo 5.61, Si 4.67.", "Magnetism: no moments. No lower state came from starting with parallel spins.", "Band gap (r²SCAN): none, so it is a metal. Its electrons could fill whole bands, but these overlap the next by at least 1.00 eV. The density of states at the Fermi level, averaged over about 0.1 eV, is 0.07 per eV per atom."]}, "run_times": {"this_calculation": ["VASP, r²SCAN single point, 3 runs (3 atoms, light settings): from 19 s (576 k-points) to 41 s (576 k-points, spin-polarised) on 4 vCPUs (AMD EPYC), summing to 87 s.", "The learned potential PET-OMat, finite-difference Hessian to precondition DFT's relaxation, 2 runs (3 atoms): 11 to 12 s each on 4 vCPUs (Intel Xeon).", "VASP, r²SCAN relaxation (3 atoms, 512 k-points, 2 steps): 43 s on 4 vCPUs (AMD EPYC).", "VASP, r²SCAN relaxation (3 atoms, 3,087 k-points, 2 steps): 68 s on 16 vCPUs (Intel Xeon).", "VASP, r²SCAN single point with band energies (3 atoms, 1,125 k-points, bands at 284 k-points): 70 s on 4 vCPUs (AMD EPYC).", "Together these used 33 vCPU-minutes."]}}